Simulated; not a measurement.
{"formula": "Ti7SiN8", "space_group": "Fm-3m", "property": "a calculation that gave no result", "of": {"calculation": "a core-hole calculation", "settings": {"element": "Si", "functional": "hse06"}}, "method": {"name": "a core-hole calculation in HSE06, for the crystal as relaxed in r²SCAN", "program": "dft"}, "structure": {"cell": {"a": 8.403}, "sites": [["Ti", "4a", 0, 0, 0], ["Ti", "24d", 0, 0.25, 0.25], ["Si", "4b", 0.5, 0.5, 0.5], ["N", "8c", 0.25, 0.25, 0.25], ["N", "24e", 0.2688, 0, 0]], "relaxed_in": "r²SCAN", "starting_structure": "an ordered model of a disordered alloy, made by putting other elements into a structure from the Materials Project or the Crystallography Open Database and relaxing it with the learned potential PET-OMat"}, "ground_state": {"method": "r²SCAN", "program": "dft", "energy_above_hull_meV_per_atom": 175, "magnetic_order": "none"}, "notes_on_the_results": {"notes": ["The DFT code gave no binding energy, since with the hole the supercell's moments or occupations changed by more than it allows for a hole."]}, "run_times": {"this_calculation": ["HSE06 single point (16 atoms, 6×6×6 k-mesh): 64 s on 16 vCPUs (AMD EPYC).", "HSE06 ΔSCF core-level binding energy from a ground state and a spin-polarised core-hole run, with its final state rejected (64 atoms, 54 k-points): 32 min on 32 vCPUs (AMD EPYC).", "Together these used 17 vCPU-hours."]}}